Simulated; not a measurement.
{"formula": "V2I3Br3", "space_group": "Pm", "property": "Bader charges", "method": {"name": "r²SCAN+U+rVV10 (U = 1 eV on V), with Bader's analysis of the density", "program": "our DFT code", "known_error": "In our tests on over 100 crystals, our DFT code's and VASP's mean charges of an element differed by 0.01 e in the median, and by about 0.3 e at most, in perchlorates, where our DFT code's match a calculation with all the electrons."}, "notes": ["A Bader charge is not an oxidation state: in a salt it's usually smaller, and in an alloy it also counts how the atoms share the space.", "Our own script averages the atoms' charges, and gives any maximum of the density on a bond between two like atoms of a non-metal or metalloid to those atoms.", "The values leave out spin–orbit coupling.", "The remaining notes are on the crystal's structure and ground state.", "In our tests on five chlorides and bromides, the gap in r²SCAN with a U was up to 1.5 eV too narrow.", "r²SCAN+U+rVV10 can choose the wrong magnetic order, or give one to a crystal that really has none."], "values": {"mean_charges_e": {"V": 1.52, "I": -0.43, "Br": -0.58}, "mean_basin_volumes_Å3": {"V": 10.7, "I": 43.5, "Br": 35.8}}, "structure": {"cell": {"a": 6.678, "b": 6.413, "c": 6.89, "beta": 118.31}, "sites": [["V", "2c", 0, 0.2528, 0], ["I", "1a", 0.0144, 0, 0.6852], ["I", "1a", 0.3257, 0, 0.3167], ["I", "1b", 0.6717, 0.5, 0.68], ["Br", "1a", 0.7069, 0, 0.0078], ["Br", "1b", 0.2978, 0.5, 0.995], ["Br", "1b", 0.9861, 0.5, 0.2845]], "relaxed_in": "r²SCAN+U+rVV10 (U = 1 eV on V)", "starting_structure": "a calculated one from the Open Quantum Materials Database"}, "ground_state": {"method": "r²SCAN+U+rVV10", "program": "our DFT code", "energy_above_hull_meV_per_atom": 50, "magnetic_order": "antiferromagnetic"}, "run_times": {"this_property": ["Our DFT code, r²SCAN+U+rVV10 single point with Bader charges (16 atoms, 96 k-points, spin-polarised): 2.2 min on 16 vCPUs (Intel Xeon)."]}}